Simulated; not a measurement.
{"formula": "C7H7BrSe", "space_group": "Pna2_1", "property": "electric field gradients and quadrupole couplings", "method": {"name": "r²SCAN+rVV10", "program": "dft", "known_error": "In our tests on 74 crystals, 83 quadrupole couplings of various elements lay typically 10% from the measured ones, and within 25% four times in five, though small ones can be far off."}, "notes": ["The gradients are for atoms at rest. Vzz is the tensor's principal value of largest size. A coupling is the size of eQVzz/h, for the isotope's tabulated quadrupole moment Q (Stone, IAEA, INDC(NDS)-0833, 2021). A site's number counts its element's sites in the structure's order.", "Our tests had no ²H. Where water or a CH₃, NH₃ or NH₄ group turns, a measured coupling is an average, and can be far smaller.", "The remaining notes are on the crystal's structure and ground state.", "In a crystal of molecules, the gap in r²SCAN+rVV10 was typically 35 to 45% narrower than by G₀W₀ in our tests."], "caution": "Some of these results are doubtful; see the notes after them.", "values": {"sites": {"C1": {"Vzz_1e21_V_per_m2": 2.57, "asymmetry": 0.18}, "C2": {"Vzz_1e21_V_per_m2": 2.55, "asymmetry": 0.14}, "C3": {"Vzz_1e21_V_per_m2": -2.53, "asymmetry": 0.46}, "C4": {"Vzz_1e21_V_per_m2": 2.74, "asymmetry": 0.19}, "C5": {"Vzz_1e21_V_per_m2": 2.76, "asymmetry": 0.05}, "C6": {"Vzz_1e21_V_per_m2": 2.48, "asymmetry": 0.16}, "C7": {"Vzz_1e21_V_per_m2": -3.36, "asymmetry": 0.86}, "H1": {"Vzz_1e21_V_per_m2": 2.84, "asymmetry": 0.06, "isotope": "2H", "quadrupole_coupling_size_MHz": 0.197, "highest_NQR_line_MHz": 0.15}, "H2": {"Vzz_1e21_V_per_m2": 2.88, "asymmetry": 0.07, "isotope": "2H", "quadrupole_coupling_size_MHz": 0.199, "highest_NQR_line_MHz": 0.153}, "H3": {"Vzz_1e21_V_per_m2": 2.86, "asymmetry": 0.03, "isotope": "2H", "quadrupole_coupling_size_MHz": 0.197, "highest_NQR_line_MHz": 0.15}, "H4": {"Vzz_1e21_V_per_m2": 2.88, "asymmetry": 0.08, "isotope": "2H", "quadrupole_coupling_size_MHz": 0.199, "highest_NQR_line_MHz": 0.153}, "H5": {"Vzz_1e21_V_per_m2": 2.77, "asymmetry": 0.02, "isotope": "2H", "quadrupole_coupling_size_MHz": 0.192, "highest_NQR_line_MHz": 0.145}, "H6": {"Vzz_1e21_V_per_m2": 2.77, "asymmetry": 0.02, "isotope": "2H", "quadrupole_coupling_size_MHz": 0.191, "highest_NQR_line_MHz": 0.144}, "H7": {"Vzz_1e21_V_per_m2": 2.82, "asymmetry": 0.07, "isotope": "2H", "quadrupole_coupling_size_MHz": 0.195, "highest_NQR_line_MHz": 0.15}, "Se": {"Vzz_1e21_V_per_m2": -53.9, "asymmetry": 0.58}, "Br": {"Vzz_1e21_V_per_m2": 72.9, "asymmetry": 0.08, "Vzz_axis": "towards a neighbouring C", "isotope": "79Br", "quadrupole_coupling_size_MHz": 544, "highest_NQR_line_MHz": 272}}}, "structure": {"cell": {"a": 5.754, "b": 6.952, "c": 18.638}, "sites": [["C", "4a", 0.0321, 0.063, 0], ["C", "4a", 0.0634, 0.9159, 0.432], ["C", "4a", 0.057, 0.0218, 0.8712], ["C", "4a", 0.1281, 0.4155, 0.447], ["C", "4a", 0.1518, 0.9593, 0.7184], ["C", "4a", 0.2247, 0.4372, 0.379], ["C", "4a", 0.25, 0.9792, 0.0066], ["H", "4a", 0.041, 0.6506, 0.953], ["H", "4a", 0.0625, 0.8865, 0.5466], ["H", "4a", 0.0909, 0.9875, 0.6642], ["H", "4a", 0.1269, 0.3861, 0.3332], ["H", "4a", 0.1764, 0.8055, 0.7267], ["H", "4a", 0.1887, 0.5393, 0.2285], ["H", "4a", 0.2326, 0.849, 0.4266], ["Se", "4a", 0.0909, 0.9412, 0.2807], ["Br", "4a", 0.1094, 0.4545, 0.5986]], "relaxed_in": "r²SCAN+rVV10", "starting_structure": "a measured one from the Crystallography Open Database"}, "ground_state": {"method": "r²SCAN+rVV10", "program": "dft", "energy_above_hull_meV_per_atom": 165, "magnetic_order": "none"}, "notes_on_the_results": {"notes": ["Among the atoms of Br, Vzz lies along 4 different directions.", "By Löwdin's projections, Br's p orbital along the axis of Vzz holds 1.21 electrons, and the two across it 1.95 each on average. These counts move charge from anions to cations, so they compare only between sites with like neighbours, and to about 0.03 electron. In our tests such counts followed large changes of a gradient, but not always those of about 10%.", "Where the asymmetry is near 1, Vzz's sign and axis say little."]}, "run_times": {"this_property": ["r²SCAN+rVV10 single point with electric field gradients (64 atoms, 48 k-points): 34 s on 16 vCPUs (Intel Xeon).", "r²SCAN+rVV10 single point (64 atoms, 48 k-points): 55 s on 16 vCPUs (Intel Xeon).", "Together these used 24 vCPU-minutes."]}}